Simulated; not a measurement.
{"formula": "Tl2HCl3", "space_group": "P-1", "property": "band gap", "method": {"name": "HSE06, without phonons or spin–orbit coupling, but for the values that name the coupling", "program": "dft", "known_error": "In our tests on ten halides of Tl or Pb, HSE06 without spin–orbit coupling missed the measured gap by 0.3 eV on average, either way."}, "notes": ["HSE06's band edges were sought on its k-mesh, at points where the ground state's bands lie at or near their edges, and where its own levels pointed to a narrower gap. So a place that symmetry doesn't fix is usually taken from those bands, and is only rough.", "The change that spin–orbit coupling makes to the gap is from HSE06 made self-consistent with it.", "In our tests on five halides of Tl or Pb, HSE06's gap with the coupling was 0.4 to 1.0 eV narrower than the measured one.", "Coordinates of k are in the reciprocal axes of the conventional cell."], "caution": "The crystal's structure or ground state is in some doubt; see the notes after the results.", "values": {"band_gap_eV": 4.26, "gap_type": "indirect, but nearly direct", "valence_top_at": "near k = (0.27, 0.5, −0.54)", "conduction_bottom_at": "zone-boundary point k = (0.5, 0.5, 0)", "least_direct_gap_eV": 4.29, "least_direct_gap_at": "near k = (0.45, 0.51, 0.09)", "band_gap_with_spin_orbit_eV": 4.02, "gap_type_with_spin_orbit": "indirect", "least_direct_gap_with_spin_orbit_eV": 4.06}, "structure": {"cell": {"a": 5.271, "b": 6.517, "c": 10.647, "alpha": 93, "beta": 113.85, "gamma": 86.91}, "sites": [["Tl", "2i", 0.1293, 0.2741, 0.3976], ["Tl", "2i", 0.1913, 0.271, 0.936], ["H", "2i", 0.3669, 0.6583, 0.3218], ["Cl", "2i", 0.195, 0.8056, 0.4098], ["Cl", "2i", 0.1787, 0.8109, 0.9056], ["Cl", "2i", 0.5058, 0.4754, 0.7448]], "relaxed_in": "r²SCAN+rVV10", "starting_structure": "a calculated one from the Alexandria database"}, "ground_state": {"method": "r²SCAN+rVV10", "program": "dft", "energy_above_hull_meV_per_atom": 40, "band_gap_eV": 3.76, "band_gap_with_spin_orbit_eV": 3.45, "magnetic_order": "none"}, "notes_on_the_results": {"notes": ["The remaining notes are on the crystal's structure and ground state.", "The crystal's relaxation moved far from the starting structure."]}, "run_times": {"this_property": ["HSE06 single point with band energies, 2 runs (12 atoms): 11 s (12 k-points, bands at 2 k-points) and 15 s (18 k-points, bands at 6 k-points) on 16 vCPUs (Intel Xeon).", "HSE06+SOC single point with band energies (12 atoms, 12 k-points, bands at 2 k-points): 39 s on 16 vCPUs (AMD EPYC).", "Together these used 17 vCPU-minutes."]}}